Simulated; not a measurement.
{"formula": "Sc2ZrSe", "space_group": "Cmcm", "property": "electric field gradients and quadrupole couplings", "method": {"name": "r²SCAN", "program": "dft", "known_error": "In our tests on 74 crystals, 83 quadrupole couplings of various elements lay typically 10% from the measured ones, and within 25% four times in five, though small ones can be far off."}, "notes": ["The gradients are for atoms at rest. Vzz is the tensor's principal value of largest size. A coupling is the size of eQVzz/h, for the isotope's tabulated quadrupole moment Q (Stone, IAEA, INDC(NDS)-0833, 2021)."], "caution": "Some of these results are doubtful; see the notes after them.", "values": {"sites": {"Sc": {"Vzz_1e21_V_per_m2": 1.07, "asymmetry": 0.43, "Vzz_axis": "at 56° to its shortest bond (to Se)", "isotope": "45Sc", "quadrupole_coupling_size_MHz": 5.68, "highest_NQR_line_MHz": 1.19}, "Zr": {"Vzz_1e21_V_per_m2": 9.67, "asymmetry": 0.59, "isotope": "91Zr", "quadrupole_coupling_size_MHz": 41.2, "highest_NQR_line_MHz": 11.7}, "Se": {"Vzz_1e21_V_per_m2": -6.83, "asymmetry": 0.64}}}, "structure": {"cell": {"a": 3.575, "b": 10.675, "c": 8.702}, "sites": [["Sc", "8f", 0, 0.1359, 0.0395], ["Zr", "4c", 0, 0.4382, 0.25], ["Se", "4c", 0, 0.7312, 0.25]], "relaxed_in": "r²SCAN", "starting_structure": "a calculated one from the Alexandria database"}, "ground_state": {"method": "r²SCAN", "program": "dft", "energy_above_hull_meV_per_atom": 67, "magnetic_order": "none"}, "notes_on_the_results": {"notes": ["At Zr and Se, a coarser mesh of k-points may change the gradient by up to a quarter, or by 0.04 × 10²¹ V/m² where it is small."]}, "run_times": {"this_property": ["r²SCAN single point with electric field gradients, 2 runs (8 atoms): 13 s (1,080 k-points) and 20 s (2,520 k-points) on 16 vCPUs (AMD EPYC)."]}}